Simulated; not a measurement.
{"formula": "ScRh", "space_group": "Pm-3m", "property": "relaxed structure and ground state", "method": {"name": "RPBE", "program": "dft", "in_general": "The crystal is relaxed with density functional theory in a plane-wave PAW code, using RPBE, a GGA functional, with spin. DFT starts from a learned potential's guess (PET-MAD or PET-OMat) where that lies near the starting structure, and from the starting structure too where the guess goes far. A few collinear magnetic orders are tried wherever a moment survives, and the relaxation keeps the starting symmetry unless such an order lowers it. All this is at 0 K, for perfectly ordered crystals, without zero-point energy, spin–orbit coupling, a Hubbard U or long-range dispersion forces."}, "values": {"volume_Å3_per_atom": 17.27, "density_g_per_cm3": 7.11, "formation_energy_eV_per_atom": -0.989, "band_gap_eV": 0.0, "magnetic_order": "none"}, "structure": {"cell": {"a": 3.257}, "sites": [["Sc", "1a", 0, 0, 0], ["Rh", "1b", 0.5, 0.5, 0.5]], "relaxed_in": "RPBE", "starting_structure": "a measured one from the Crystallography Open Database", "before_relaxation": {"space_group": "Pm-3m", "cell": {"a": 3.204}, "sites": [["Sc", "1a", 0, 0, 0], ["Rh", "1b", 0.5, 0.5, 0.5]]}}, "measured": ["Measured at an unlisted temperature: a = 3.204 Å (Dwight et al., Acta Crystallographica 18, 835, 1965; COD 2310892). The relaxed volume is 5.0% larger."], "notes_on_the_results": {"notes": ["Relaxed ScRh: space group Pm-3m, 2 atoms in the primitive cell, 17.27 Å³ per atom, 7.11 g/cm³", "Neighbours: Sc has 8 Rh at 2.82 Å and 6 Sc at 3.26 Å. Rh has 8 Sc at 2.82 Å and 6 Rh at 3.26 Å.", "Formation energy: −0.989 eV per atom, from hcp Sc (space group P6_3/mmc, ferromagnetic in RPBE, unlike the real metal) and fcc Rh (space group Fm-3m).", "Magnetism: no moments. No lower state came from starting with parallel spins.", "Band gap (RPBE): none, so it is a metal. The density of states at the Fermi level, averaged over about 0.1 eV, is 0.33 per eV per atom."]}, "run_times": {"this_calculation": ["RPBE single point, 4 runs (2 atoms): from 3 s (256 k-points, spin-polarised) to 9 s (1,458 k-points, spin-polarised, light settings) on 4 vCPUs (Intel Xeon), summing to 22 s.", "RPBE relaxation, 2 runs (2 atoms): 6 s (2,916 k-points, 5 steps) and 16 s (6,912 k-points, 4 steps) on 4 vCPUs (Intel Xeon).", "RPBE single point with band energies (2 atoms, 1,372 k-points, bands at 204 k-points): 4 s on 4 vCPUs (Intel Xeon).", "Together these used 3.2 vCPU-minutes."]}}